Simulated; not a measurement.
{"formula": "CaZn2TeO6", "space_group": "R3", "property": "relaxed structure and formation energy", "method": {"name": "r²SCAN", "program": "dft", "known_error": "On oxides and halides in our tests, it missed measured formation enthalpies by 0.07 eV per atom and volumes by 1% on average. Its competing phases and elements may have used any of our builds. Put on one zero, their energies agreed within 0.13 meV per atom in nine of ten, but about one magnetic run in fifty ended in another state."}, "notes": ["A learned potential took the relaxation's first steps, and DFT finished it. No distortion of lower symmetry was looked for, except any that an order of spins or orbitals brings, so the crystal may be unstable against one.", "The values with spin–orbit coupling rest on a further run, with no atom moved. All the others leave it out.", "The hull is built from a list of measured and predicted phases of these elements, in the same method. Most of those were relaxed by a learned potential and then loosely by DFT, which in a few left the potential's cell as it was.", "A label such as Zn1 counts that element's sites, in the structure's order.", "The formation energy is relative to fcc Ca, hcp Zn, trigonal Te and O₂ molecules.", "Our list of phases has no other structure of this formula, so none was compared.", "The gap in r²SCAN is typically 20 to 30% too narrow, by our tests."], "values": {"formation_energy_eV_per_atom": -1.827, "energy_above_hull_meV_per_atom": 67, "cohesive_energy_eV_per_atom": 4.26, "band_gap_eV": 2.74, "gap_is_direct": false, "least_direct_gap_eV": 2.78, "density_g_per_cm3": 5.55, "volume_Å3_per_atom": 11.81, "magnetic_order": "none", "formation_energy_with_spin_orbit_eV_per_atom": -1.82, "band_gap_with_spin_orbit_eV": 2.73, "least_direct_gap_with_spin_orbit_eV": 2.77, "dimensions_of_bonding": 3, "is_polar": true, "nearest_neighbours_Å": {"Te–O": 1.93, "Zn–O": 1.96, "Ca–O": 2.26}, "neighbours": {"Ca": "6 O (3 at 2.26 and 3 at 2.38 Å) [CaO₆ octahedron, angles 82 to 101°]", "Zn1": "6 O (3 at 1.96 and 3 at 2.39 Å) [ZnO₆ octahedron, uneven bonds, angles 74 to 109°]", "Zn2": "6 O (3 at 2.01 and 3 at 2.39 Å) [ZnO₆ octahedron, uneven bonds, angles 66 to 108°]", "Te": "6 O at 1.93 Å [TeO₆ octahedron, angles 84 to 95°]", "O1": "1 Te at 1.93 Å, 2 Zn at 2.01 and 2.39 Å and 1 Ca at 2.38 Å", "O2": "1 Te at 1.93 Å, 2 Zn at 1.96 and 2.39 Å and 1 Ca at 2.26 Å"}, "shortest_distances_of_other_pairs_Å": {"Ca–Zn": 3.12, "Zn–Zn": 3.83}, "lowest_mixture_of_other_formulas": [{"formula": "Ca3Zn3Te2O12", "space_group": "Ia-3d", "share_of_atoms": 0.667, "formation_energy_eV_per_atom": -2.105, "structure_is_from": "the Materials Project"}, {"formula": "Zn3TeO6", "space_group": "C2/c", "share_of_atoms": 0.333, "formation_energy_eV_per_atom": -1.472, "structure_is_by_analogy": true}], "energy_above_that_mixture_meV_per_atom": 67}, "structure": {"cell": {"a": 5.33, "c": 14.398}, "sites": [["Ca", "3a", 0, 0, 0], ["Zn", "3a", 0, 0, 0.217], ["Zn", "3a", 0, 0, 0.7251], ["Te", "3a", 0, 0, 0.5113], ["O", "9b", 0.0284, 0.3514, 0.1081], ["O", "9b", 0.0636, 0.6894, 0.2626]], "relaxed_in": "r²SCAN", "before_relaxation": {"source": "a calculated one from the Alexandria database", "space_group": "R3", "cell": {"a": 5.402, "c": 14.618}, "sites": [["Ca", "3a", 0, 0, 0], ["Zn", "3a", 0, 0, 0.2167], ["Zn", "3a", 0, 0, 0.727], ["Te", "3a", 0, 0, 0.5119], ["O", "9b", 0.0294, 0.3501, 0.1084], ["O", "9b", 0.0623, 0.6877, 0.2628]]}}, "notes_on_the_results": {"notes": ["Through its 6 O, Ca shares a face with 1 Zn, edges with 3 Zn, and corners with 3 Zn and 6 Te. Through its 6 O, Zn1 shares a face with 1 Ca, edges with 3 Te, and corners with 3 Ca and 6 Zn (Zn–O–Zn 121 to 132°). Through its 6 O, Zn2 shares a face with 1 Te, edges with 3 Ca, and corners with 6 Zn (Zn–O–Zn 121 to 132°) and 3 Te. Through its 6 O, Te shares a face with 1 Zn, edges with 3 Zn, and corners with 6 Ca and 3 Zn.", "No moments survive from a start with parallel spins.", "The band gap is indirect, from a point near k = (0, 0, 0.5) to Γ. At their nearest, the two edges' k-points lie 0.22 Å⁻¹ apart. The least direct gap lies at Γ. Here k is in the reciprocal axes of the conventional cell."]}, "run_times": {"relaxation_and_ground_state": ["The learned potential PET-MAD, first guess at the structure, which DFT may not use (10 atoms): 15 s on 4 vCPUs (AMD EPYC).", "r²SCAN single point, 3 runs (10 atoms): from 11 s (4×4×4 k-mesh) to 13 s (7×7×7 k-mesh) on 4 vCPUs (AMD EPYC), summing to 36 s.", "r²SCAN relaxation (10 atoms, 98 k-points, 6 steps): 16 s on 4 vCPUs (AMD EPYC).", "r²SCAN single point with band energies, 2 runs (10 atoms, 98 k-points): 10 s (bands at 10 k-points) and 21 s (bands at 91 k-points) on 4 vCPUs (AMD EPYC).", "r²SCAN+SOC single point with band energies (10 atoms, 4×4×4 k-mesh, bands at 10 k-points): 21 s on 4 vCPUs (AMD EPYC).", "Together these used 7.9 vCPU-minutes."]}}